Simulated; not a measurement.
{"formula": "La3Mn2Sb3O14", "space_group": "R-3m", "property": "band gap", "method": {"name": "HSE06, without phonons or spin–orbit coupling, but for the values that name the coupling", "program": "dft", "known_error": "In our tests on eight chalcogenides of divalent manganese, HSE06 missed the measured gap by 0.3 eV on average, and was about 1 eV too narrow in the one oxide."}, "notes": ["That is with the moments along c, and is only an estimate, since a magnet's band edges may be other states in the two methods.", "The remaining notes are on the crystal's structure and ground state.", "r²SCAN+U can choose the wrong magnetic order, or give one to a crystal that really has none."], "caution": "The crystal's structure or ground state is in some doubt; see the notes after the results.", "values": {"band_gap_eV": 2.45, "gap_type": "direct", "valence_top_at": "Γ", "conduction_bottom_at": "Γ", "least_direct_gap_eV": 2.45, "band_gap_with_spin_orbit_eV": 2.45, "sizes_of_the_largest_moments_within_atomic_spheres_μB": {"Mn": 4.29}}, "structure": {"cell": {"a": 7.566, "c": 17.813}, "sites": [["La", "9d", 0.5, 0, 0.5], ["Mn", "3a", 0, 0, 0], ["Mn", "3b", 0, 0, 0.5], ["Sb", "9e", 0.5, 0, 0], ["O", "6c", 0, 0, 0.1131], ["O", "18h", 0.1312, 0.8688, 0.6852], ["O", "18h", 0.1472, 0.8528, 0.4415]], "relaxed_in": "r²SCAN+U (U = 1.7 eV on Mn)", "starting_structure": "a calculated one from the Materials Project"}, "ground_state": {"method": "r²SCAN+U", "program": "dft", "energy_above_hull_meV_per_atom": 0, "band_gap_eV": 1.59, "band_gap_with_spin_orbit_eV": 1.59, "magnetic_order": "ferrimagnetic", "kind_of_order_is_decided_in_this_method": false}, "notes_on_the_results": {"notes": ["Both edges belong to the spin of the negative moments.", "Spin–orbit coupling doesn't change the gap in r²SCAN+U on this structure, and so is taken not to change HSE06's.", "The remaining notes are on the crystal's structure and ground state.", "The magnetic order is undecided, since the lowest states are too close to rank with confidence."]}, "run_times": {"this_property": ["HSE06 single point (22 atoms, 3×3×3 k-mesh, spin-polarised): 23 s on 16 vCPUs (AMD EPYC)."]}}